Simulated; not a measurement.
{"formula": "IrVO5", "space_group": "C2/c", "property": "phonon spectrum", "method": {"name": "harmonic phonons by finite displacements in r²SCAN", "program": "The DFT code for the forces and phonopy 4.13 for the interpolation, with our own scripts for the force constants and sums", "known_error": "In our tests on crystals that r²SCAN makes magnetic metals, the highest optical frequency at Γ, without any longitudinal shift, was typically 4% from the measured one and at worst 19% (12 crystals), but it gave a stable ferromagnet (hcp Co) a large imaginary mode in two programs."}, "notes": ["The force constants are from frozen waves at 6 distinct wavevectors, on a superlattice that is at least 10 Å across.", "The electrons are smeared by 0.15 eV, which weakens any anomaly that comes from the Fermi surface.", "The sums over the modes are given whether or not the crystal survives to each temperature, and leave out anharmonicity, thermal expansion, the electrons' part and the spins' part.", "The k-points can move a metal's low modes far: in our tests a denser mesh raised one by half in one metal, and made a large imaginary one real in another.", "The spectrum is that of this magnetic state, and weak moments that the real metal lacks could hide an instability.", "An instability that the Fermi surface causes between the calculated wavevectors could be missed, as could a weak one to a uniform strain.", "The Debye temperature is that of a Debye spectrum with the same mean frequency, and can lie far from the usual one, which rests on the sound waves.", "Wavevectors q are in the reciprocal axes of the conventional cell.", "The values leave out spin–orbit coupling.", "The remaining notes are on the crystal's structure and ground state.", "Without a U, r²SCAN can turn an insulating oxide or halide with moments into a metal.", "r²SCAN can give a metal moments that are too large, or that the real one lacks, and can choose the wrong order."], "caution": "Some of these results are doubtful; see the notes after them.", "values": {"has_imaginary_modes": false, "highest_frequency_cm-1": 917, "optical_frequencies_at_gamma_cm-1": [45, 116, 120, 142, 173, 185, 208, 214, 224, 231, 243, 276, 281, 283, 308, 308, 331, 334, 363, 367, 378, 394, 431, 442, 447, 450, 456, 474, 506, 717, 747, 748, 776, 778, 802, 812, 833, 883, 913], "frequencies_at_zone_boundary_cm-1": {"q = (1/2, 1/2, 0)": [42, 65, 88, 97, 113, 133, 147, 148, 200, 205, 221, 238, 240, 250, 252, 254, 296, 303, 307, 315, 330, 335, 386, 388, 403, 420, 429, 434, 458, 466, 495, 505, 720, 740, 760, 777, 777, 810, 815, 826, 893, 903], "q = (1/2, 1/2, 1/2)": [55, 78, 88, 116, 131, 148, 167, 177, 191, 203, 205, 217, 231, 243, 263, 270, 300, 312, 320, 345, 353, 361, 387, 389, 411, 417, 436, 446, 456, 460, 500, 504, 740, 754, 763, 778, 816, 826, 851, 858, 900, 906], "q = (1, 0, 0)": [55, 84, 113, 113, 123, 150, 159, 174, 175, 196, 209, 230, 231, 249, 270, 271, 284, 286, 306, 314, 331, 337, 359, 378, 395, 436, 442, 447, 450, 452, 480, 514, 719, 755, 772, 775, 788, 800, 811, 823, 876, 902], "q = (1, 0, 1/2)": [67, 67, 124, 124, 162, 162, 176, 176, 191, 191, 221, 221, 242, 242, 246, 246, 297, 297, 332, 332, 355, 355, 389, 389, 416, 416, 433, 433, 460, 460, 501, 501, 756, 756, 776, 776, 815, 815, 859, 859, 896, 896], "q = (0, 0, 1/2)": [70, 70, 86, 86, 132, 132, 155, 155, 178, 178, 207, 207, 254, 254, 276, 276, 312, 312, 340, 340, 357, 357, 389, 389, 414, 414, 441, 441, 456, 456, 492, 492, 741, 741, 772, 772, 825, 825, 849, 849, 907, 907]}, "dispersion_cm-1": {"(ζ, 0, 0)": {"ζ = 0": [0, 0, 0, 45, 116, 120, 142, 173, 185, 208, 214, 224, 231, 243, 276, 281, 283, 308, 308, 331, 334, 363, 367, 378, 394, 431, 442, 447, 450, 456, 474, 506, 717, 747, 748, 776, 778, 802, 812, 833, 883, 913], "ζ = 1/2*": [50, 56, 77, 100, 122, 140, 150, 164, 169, 188, 212, 224, 248, 249, 257, 285, 292, 295, 309, 309, 334, 342, 368, 389, 409, 425, 432, 440, 449, 462, 493, 507, 718, 738, 766, 775, 779, 800, 818, 825, 878, 917], "ζ = 1": [55, 84, 113, 113, 123, 150, 159, 174, 175, 196, 209, 230, 231, 249, 270, 271, 284, 286, 306, 314, 331, 337, 359, 378, 395, 436, 442, 447, 450, 452, 480, 514, 719, 755, 772, 775, 788, 800, 811, 823, 876, 902]}, "(0, ζ, 0)": {"ζ = 0": [0, 0, 0, 45, 116, 120, 142, 173, 185, 208, 214, 224, 231, 243, 276, 281, 283, 308, 308, 331, 334, 363, 367, 378, 394, 431, 442, 447, 450, 456, 474, 506, 717, 747, 748, 776, 778, 802, 812, 833, 883, 913], "ζ = 1/2*": [43, 55, 61, 78, 135, 147, 152, 165, 171, 200, 219, 223, 235, 240, 273, 277, 300, 301, 306, 321, 330, 345, 367, 378, 400, 422, 440, 446, 457, 460, 478, 513, 719, 752, 765, 774, 783, 804, 807, 815, 889, 908], "ζ = 1": [55, 84, 113, 113, 123, 150, 159, 174, 175, 196, 209, 230, 231, 249, 270, 271, 284, 286, 306, 314, 331, 337, 359, 378, 395, 436, 442, 447, 450, 452, 480, 514, 719, 755, 772, 775, 788, 800, 811, 823, 876, 902]}, "(0, 0, ζ)": {"ζ = 0": [0, 0, 0, 45, 116, 120, 142, 173, 185, 208, 214, 224, 231, 243, 276, 281, 283, 308, 308, 331, 334, 363, 367, 378, 394, 431, 442, 447, 450, 456, 474, 506, 717, 747, 748, 776, 778, 802, 812, 833, 883, 913], "ζ = 1/4*": [37, 46, 70, 95, 105, 119, 151, 160, 185, 192, 205, 222, 243, 250, 270, 284, 293, 323, 328, 332, 335, 365, 376, 385, 401, 425, 441, 443, 453, 457, 481, 502, 732, 746, 753, 792, 808, 814, 821, 833, 890, 912], "ζ = 1/2": [70, 70, 86, 86, 132, 132, 155, 155, 178, 178, 207, 207, 254, 254, 276, 276, 312, 312, 340, 340, 357, 357, 389, 389, 414, 414, 441, 441, 456, 456, 492, 492, 741, 741, 772, 772, 825, 825, 849, 849, 907, 907]}}, "density_of_states": {"bin_width_cm-1": 50, "percent_of_modes": [1, 6, 7, 8, 10, 8, 10, 7, 9, 7, 2, 0, 0, 0, 4, 7, 8, 3, 3]}, "mean_frequency_cm-1": 409, "mean_frequency_by_element_cm-1": {"Ir": 197, "V": 406, "O": 452}, "debye_temperature_of_the_mean_frequency_K": 784, "widest_gap_cm-1": 202, "branch_groups": [{"branches": 30, "range_cm-1": [0, 466], "kinetic_energy_percent": {"O": 67, "Ir": 19, "V": 14}}, {"branches": 2, "range_cm-1": [474, 515], "kinetic_energy_percent": {"O": 80, "V": 15}}, {"branches": 8, "range_cm-1": [717, 861], "kinetic_energy_percent": {"O": 81, "V": 19}}, {"branches": 2, "range_cm-1": [876, 917], "kinetic_energy_percent": {"O": 98}}], "zero_point_energy_meV_per_atom": 76.0, "vibrational_free_energy_meV_per_atom": {"50 K": 76, "100 K": 74, "200 K": 66, "298 K": 51, "600 K": -30, "1000 K": -191}, "vibrational_entropy_J_per_K_mol_atoms": {"50 K": 1.3, "100 K": 4.5, "200 K": 11.7, "298 K": 18.1, "600 K": 32.4, "1000 K": 44.4}, "isochoric_heat_capacity_J_per_K_mol_atoms": {"50 K": 2.6, "100 K": 7.1, "200 K": 14.0, "298 K": 17.9, "600 K": 22.5, "1000 K": 24.0}, "isochoric_specific_heat_at_298_K_J_per_g_K": 0.387, "mean_on_site_force_constant_N_per_m": {"Ir": 645, "V": 678, "O": 252}, "rms_displacement_along_one_axis_at_298_K_Å": null, "rms_displacement_along_one_axis_at_0_K_Å": null, "rms_displacement_by_axis_at_298_K_Å": null}, "structure": {"cell": {"a": 7.637, "b": 7.628, "c": 7.215, "beta": 119.27}, "sites": [["Ir", "4a", 0, 0, 0], ["V", "4e", 0, 0.3844, 0.25], ["O", "4e", 0, 0.9535, 0.25], ["O", "8f", 0.0161, 0.2506, 0.4469], ["O", "8f", 0.2065, 0.4809, 0.844]], "relaxed_in": "r²SCAN", "starting_structure": "a calculated one from the Alexandria database"}, "ground_state": {"method": "r²SCAN", "program": "dft", "energy_above_hull_meV_per_atom": 64, "magnetic_order": "antiferromagnetic"}, "notes_on_the_results": {"notes": ["No mode is imaginary at the wavevectors that were calculated. Between them the interpolation dips to 32i cm⁻¹ in a few modes, which is probably its own error. Calculated directly at q = (2/3, 0, −1/3), where it gave 31i, the lowest mode is 31 cm⁻¹.", "The zone's boundary is listed only where a wave doubles the cell. The softest mode there has 65% of its kinetic energy on Ir and 26% on O.", "The displacements are unsettled and may be far off, and the sums at 50 to 200 K are less sure than the rest, since they rest on the longest waves, which the interpolation makes too soft.", "It's calculated as a metal, without LO–TO splitting, so if the real crystal has a gap, the top of each band of modes may be too low.", "The forces are those of its calculated antiferromagnetic order at 0 K.", "The dispersion's lines are in the reciprocal axes of the conventional cell, and run from Γ up to the wave that doubles the primitive cell. A point with * is interpolated, which is least sure for the lowest branches, and can make a real mode imaginary. Here the interpolation may well make the lowest modes too soft.", "The remaining notes are on the crystal's structure and ground state.", "Spin–orbit coupling takes the ground state's density of states at the Fermi level from 0.11 to 0.15 per eV per atom.", "The moments vanish in a run with spin–orbit coupling, so the magnetic order that is given may exist only without it."]}, "run_times": {"this_property": ["r²SCAN single point, 130 runs (spin-polarised): from 29 s (14 atoms, 225 k-points) to 4.2 min (42 atoms, 75 k-points) on 16 vCPUs (AMD EPYC), summing to 3.6 h.", "phonopy, phonon spectrum and thermal properties from given force constants (14 atoms): 2 s on 4 vCPUs (Intel Xeon).", "phonopy, phonon density of states from given force constants (14 atoms): 2 s on 4 vCPUs (AMD EPYC).", "phonopy, phonon dispersion from given force constants (14 atoms): 2 s on 4 vCPUs (AMD EPYC).", "Together these used 58 vCPU-hours."]}}